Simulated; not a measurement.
{"formula": "TiCu2Zn", "space_group": "F-43m", "property": "optical response and colour of a metal", "method": {"name": "r²SCAN", "program": "dft", "known_error": "In our tests on 21 metals, its reflectance near 633 nm missed the measured one by 4 percentage points in the median, but by 19 to 28 in copper, TiN and AuAl₂, and in an earlier test by 38 in VN."}, "notes": ["The spectrum is that of independent particles, without local fields or spin–orbit coupling. The free electrons' damping isn't calculated, but taken as 0.1 eV. The transitions between bands are smeared by 0.1 eV, and their lifetimes, which would smooth peaks and dips, are left out.", "A reflectance is a flat surface's at normal incidence, and the colour is that of its mirror reflection in daylight. They and ε are means over polarisations. The film is free-standing and has that mean ε, and the sunlight is AM1.5G. The sphere is far smaller than the wavelength, and a value for a range is a mean over photon energy. The dip is the lowest clear local minimum from 390 to 750 nm, and its place is only rough.", "r²SCAN puts the filled d bands of Cu too high, so any transitions from them begin too low, in a true metal by some tenths of an eV.", "The lowest plasmon is taken as the first energy at which ε₁ rises through zero with an ε₂ under 2, or under 5 if that zero is sharp. The strongest peak of energy loss can lie far higher. Over 8 eV ε₁ often grazes zero, so the plasmon can be many eV wide, and another zero could have counted. Its energy hasn't been tested against measurement."], "values": {"unscreened_plasma_energy_of_free_electrons_eV": 3.75, "lowest_plasmon_eV": 14.16, "interband_onset_eV": null, "reflectance_percent": {"450 nm": 36, "550 nm": 46, "633 nm": 45, "650 nm": 46}, "permittivity_at_633_nm": {"ε1": 1.8, "ε2": 14}, "dip_in_reflectance": {"wavelength_nm": 460, "reflectance_percent": 36}, "interband_ε2": {"0.5 eV": 29, "0.75 eV": 28, "1 eV": 35, "1.25 eV": 28, "1.5 eV": 23, "2 eV": 14, "3 eV": 12, "5 eV": 8.7}, "colour_CIELAB": {"L*": 73, "a*": -3, "b*": 9, "C*": 9}, "sunlight_absorbed_by_an_opaque_piece_percent": 48, "daylight_through_a_10_nm_film_percent": 32, "absorption_of_a_small_sphere_in_water_um2_per_um3": {"400 to 700 nm": 16, "700 to 1350 nm": 6.0}, "mean_interband_ε2_from_800_to_2500_nm": 29}, "structure": {"cell": {"a": 5.933}, "sites": [["Ti", "4a", 0, 0, 0], ["Cu", "4b", 0.5, 0.5, 0.5], ["Cu", "4c", 0.25, 0.25, 0.25], ["Zn", "4d", 0.75, 0.75, 0.75]], "relaxed_in": "r²SCAN", "starting_structure": "a calculated one from the Open Quantum Materials Database"}, "ground_state": {"method": "r²SCAN", "program": "dft", "energy_above_hull_meV_per_atom": 60, "magnetic_order": "none"}, "notes_on_the_results": {"notes": ["The mean ε₁ first rises through zero at 0.67 eV, but with an ε₂ of 31 that is too damped to count as a plasmon. The lowest zero that is sharp, or has little loss, is the plasmon at 14.16 eV.", "Up to 8 eV, the mean ε₂ of the transitions between bands has local peaks of 35 at 1.0 eV, 17 at 3.9 eV and 11 at 6.6 eV. It is already over 1 at 0.3 eV, the lowest energy that is looked at, so no onset is given. A clear window, in which it stays under 1 just above the plasmon, is looked for only where the plasmon lies under 5 eV.", "Between 0.5 and 5 eV, a small sphere of it in water absorbs with its most prominent peak at 3.40 eV, where its cross-section for each volume is 24 μm² per μm³ and ε is 3.3 + 11i. By 5 eV that cross-section has risen further, to 52. The sphere's plasmon needs ε₁ near −3.5 and a small ε₂.", "The remaining notes are on the crystal's structure and ground state.", "The crystal lies 60 meV per atom above another structure of this formula, one from the Materials Project in space group Fm-3m."]}, "run_times": {"this_property": ["r²SCAN single point with independent-particle optics (4 atoms, 11×11×11 k-mesh, 55 bands, k·p interpolation between the k-points): 42 s on 4 vCPUs (Intel Xeon)."]}}